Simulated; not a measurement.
{"material": "amorphous SiO₂/largely crystalline HfO₂ with an oxide layer of 50% Al and 50% La", "family": "dipole layers between amorphous silica and largely crystalline hafnia", "design": {"dopant": "Al", "codopant": "La", "share": 50}, "added_cations_1e14_per_cm2": {"Al": 3.63, "La": 3.63}, "method": "Learned potentials made this structure. NEP89 quenched the two films, and PET-MAD relaxed them, and then, with every mass set to 25 u, melted the middle of the stack at 5000 K, held it at 3200 K for 4.5 ps, cooled it to 1400 K in 9 ps and then to 100 K, and relaxed it. r²SCAN at 500 eV (PAW, Γ point, dipole correction) then relaxed it for up to 12 steps, towards 0.12 eV/Å. Atoms tagged 0 stayed where the potentials put them, and those tagged 2 moved as one body. The undoped stacks' and crystalline oxides' values were calculated beforehand in the DFT code, with the same PAW files. A threshold shift is the vacuum step of a blank, which is the same stack with a layer of HfO₂, less this stack's.", "check_against_measurements": "This method missed its check: for six elements, differences between mean shifts were 0.32 V off, where 0.25 was allowed and predicting no change gives 0.44. That supports a large change's direction, and not its size. The other quantities are unchecked. Measured with Al alone, in other stacks: +40 mV for each 10¹⁴/cm² (Suarez-Segovia et al., IEEE Electron Device Letters), and +0.12 V for 0.56 nm of its oxide (Zheng et al., IEEE Transactions on Electron Devices, 2022).", "limits": "There is no silicon channel, gate metal or fixed charge, and the layer was put at the interface by hand. The potentials have no explicit long-range electrostatics. PET-MAD's energies favour large dipoles more than r²SCAN's do, so it probably exaggerates differences between layers. The slab's free faces can set its gap. The melt's height is fixed by an assumed volume for each oxide, which the added thickness mostly repeats.", "note": "This is one small glass. Its step scatters from glass to glass by 0.6 to 1.2 V, depending on the layer, so only the mean of many is a prediction. A state's shares are as the DFT code divides it among the atoms, and another division would give other shares.", "zero_of_the_shifts": "The blank only adds HfO₂ to HfO₂, which should shift nothing, yet its vacuum step lies 0.26 ± 0.05 V from that of the stack with no layer, for an unknown cause. So the zero of these shifts is unsure by about that much, and those from the blank were mostly more negative than the measured ones.", "threshold_shift_of_all_cells_V": {"mean": -0.405, "standard_error": 0.08, "cells": 128, "mean_from_the_stack_with_no_layer": -0.14}, "r2SCAN": {"vacuum_step_hafnia_less_silica_eV": -0.471, "slab_gap_eV": 4.278, "highest_filled_state_shares": {"O": 0.95, "Si": 0.0, "Hf": 0.04, "La": 0.01, "Al": 0.0}, "lowest_empty_state_shares": {"O": 0.61, "Si": 0.16, "Hf": 0.04, "La": 0.16, "Al": 0.02}, "threshold_shift_V": -1.173, "largest_force_left_eV_per_angstrom": 0.081, "dopants": {"Al": {"effective_coordination_number": 3.92, "oxygen_bond_angstrom": 1.776, "share_of_its_oxygens_on_Si": 0.29, "share_of_its_oxygens_on_Hf": 0.71}, "La": {"effective_coordination_number": 5.3, "oxygen_bond_angstrom": 2.45, "share_of_its_oxygens_on_Si": 0.45, "share_of_its_oxygens_on_Hf": 0.68}}, "Si_O_Si_bridges": 42, "oxygens_on_one_Si": 13, "O_O_bonds": 0}, "structure_from_the_learned_potentials": {"cell_angstrom": [10.5, 10.5, 29.0], "elements": "O Si Si O O Si Si O O Si O O Si O O O O O Si O O O O O O O O O Si O O Si O O O Si Si O O O Si O O O Si O O Si O O Si Si Si O Si O O O O Si O O Si Si Si O Si Si O O O O O O Hf O Hf Hf O O O O Hf Hf O Hf O O O O O O Hf Hf O O Hf Hf O O Hf O O Hf Hf O O O O Hf Hf O O Hf O O Hf O O O O O Hf O O Hf O Hf O Hf O O O O Hf O O O Hf O O O O Hf La O O Al O O Al O Al O O La O La O La Al O O O", "tags": "01110100000101101000111101010101000000001111011110100011100101011101100111221122212122111222121122112212222111121121112212121211122222121122112111111111111111111111", "positions_angstrom": [[0.079, 10.281, 7.655], [6.25, 1.566, 13.839], [7.603, 5.16, 10.481], [1.149, 3.599, 9.826], [1.404, 2.57, 7.451], [6.765, 3.354, 9.085], [5.028, 10.358, 7.02], [2.867, 2.865, 5.341], [10.083, 4.404, 7.675], [9.795, 4.608, 6.064], [2.537, 8.238, 8.424], [5.501, 1.947, 12.448], [1.362, 2.436, 5.83], [8.525, 8.536, 11.766], [4.47, 0.216, 10.892], [9.0, 10.304, 5.496], [8.07, 6.649, 10.009], [5.268, 10.115, 8.599], [1.043, 3.939, 8.251], [8.203, 4.44, 5.712], [8.667, 9.104, 9.106], [6.25, 4.834, 9.583], [1.451, 1.323, 11.107], [0.775, 9.251, 9.903], [4.459, 1.349, 6.716], [0.68, 9.746, 12.382], [0.972, 0.906, 5.44], [4.024, 8.202, 10.407], [0.024, 10.211, 6.018], [1.294, 3.665, 12.366], [4.045, 9.175, 6.486], [4.835, 1.795, 11.009], [6.815, 3.069, 7.495], [0.403, 8.743, 5.496], [2.076, 5.134, 7.856], [9.358, 0.05, 8.708], [3.682, 5.298, 8.078], [0.218, 3.483, 5.303], [10.279, 6.094, 5.614], [7.656, 1.917, 5.377], [3.349, 6.741, 10.663], [1.613, 9.041, 14.534], [7.745, 4.89, 12.049], [3.536, 2.781, 10.911], [0.621, 7.326, 6.237], [3.823, 5.573, 9.65], [6.89, 0.032, 13.823], [5.006, 9.432, 10.057], [6.443, 8.83, 10.439], [2.228, 7.192, 6.026], [0.279, 10.069, 14.001], [4.264, 2.882, 6.187], [7.805, 0.562, 6.241], [8.265, 0.832, 7.786], [0.581, 10.452, 10.967], [5.92, 2.199, 9.845], [8.25, 3.669, 9.84], [6.435, 10.212, 6.237], [4.238, 3.925, 7.445], [4.808, 6.438, 13.462], [4.31, 6.599, 7.325], [1.702, 6.882, 10.358], [3.308, 7.849, 7.035], [1.928, 2.885, 11.089], [1.164, 7.877, 9.137], [9.748, 0.703, 10.17], [7.058, 3.302, 5.924], [7.946, 8.265, 10.287], [3.868, 6.211, 12.102], [5.545, 3.432, 5.308], [0.199, 7.421, 7.821], [5.408, 1.919, 15.139], [1.557, 7.535, 19.21], [0.766, 6.382, 14.31], [4.176, 3.796, 22.171], [0.294, 3.799, 23.646], [5.121, 9.188, 19.543], [3.317, 6.852, 18.148], [5.591, 5.551, 21.688], [3.061, 5.546, 21.883], [2.735, 0.295, 23.694], [9.506, 8.962, 14.288], [6.839, 2.045, 23.272], [10.263, 6.756, 18.269], [8.313, 5.546, 21.884], [6.84, 9.044, 23.272], [9.644, 4.173, 13.927], [1.796, 3.882, 15.189], [4.055, 8.859, 17.932], [7.985, 7.294, 23.695], [5.544, 3.799, 23.644], [5.588, 2.049, 21.686], [1.472, 3.579, 17.098], [1.59, 9.043, 23.273], [1.565, 2.952, 19.278], [9.65, 8.215, 19.599], [1.59, 5.545, 23.274], [4.177, 7.296, 22.173], [9.977, 7.631, 16.628], [6.604, 0.131, 19.623], [1.59, 2.045, 23.272], [0.294, 0.299, 23.645], [9.45, 0.248, 20.12], [9.427, 3.796, 22.172], [9.426, 7.297, 22.172], [0.293, 7.3, 23.648], [0.339, 2.05, 21.688], [8.348, 6.026, 18.664], [4.022, 0.351, 20.082], [7.684, 4.756, 14.254], [6.318, 6.088, 19.459], [3.062, 9.045, 21.884], [2.226, 7.523, 16.636], [8.588, 4.043, 18.105], [7.985, 0.294, 23.694], [10.439, 4.92, 17.541], [7.57, 8.638, 13.459], [4.357, 3.494, 20.099], [2.735, 7.293, 23.696], [3.062, 2.047, 21.882], [6.831, 8.086, 19.216], [8.312, 9.046, 21.884], [10.346, 1.945, 19.442], [2.736, 3.795, 23.697], [9.796, 0.924, 13.458], [9.426, 0.297, 22.17], [10.233, 2.422, 17.426], [3.322, 2.063, 19.227], [4.441, 7.25, 20.031], [4.175, 0.296, 22.171], [5.543, 0.3, 23.644], [0.341, 5.55, 21.689], [8.312, 2.047, 21.882], [5.543, 7.299, 23.647], [8.2, 9.6, 18.962], [0.34, 9.049, 21.688], [9.508, 3.66, 20.008], [5.16, 2.121, 18.121], [6.84, 5.545, 23.273], [5.59, 9.049, 21.689], [2.876, 4.918, 17.652], [8.246, 6.754, 14.407], [7.986, 3.795, 23.696], [6.364, 2.216, 19.639], [4.87, 3.748, 16.448], [7.548, 2.603, 13.814], [5.652, 5.142, 14.062], [9.837, 7.324, 14.943], [5.894, 7.626, 13.189], [0.455, 0.405, 15.479], [0.86, 4.572, 13.922], [5.239, 5.973, 17.856], [0.76, 9.033, 19.89], [6.864, 4.149, 19.319], [8.08, 2.048, 18.535], [8.811, 1.262, 15.85], [1.272, 10.486, 19.01], [2.174, 10.071, 16.791], [3.717, 6.804, 14.561], [9.289, 2.62, 12.14], [2.149, 7.405, 14.893], [2.806, 1.986, 17.201], [8.34, 10.007, 17.116], [7.607, 4.119, 16.221]]}, "structure_after_r2SCAN": {"cell_angstrom": [10.5, 10.5, 29.0], "elements": "O Si Si O O Si Si O O Si O O Si O O O O O Si O O O O O O O O O Si O O Si O O O Si Si O O O Si O O O Si O O Si O O Si Si Si O Si O O O O Si O O Si Si Si O Si Si O O O O O O Hf O Hf Hf O O O O Hf Hf O Hf O O O O O O Hf Hf O O Hf Hf O O Hf O O Hf Hf O O O O Hf Hf O O Hf O O Hf O O O O O Hf O O Hf O Hf O Hf O O O O Hf O O O Hf O O O O Hf La O O Al O O Al O Al O O La O La O La Al O O O", "tags": "01110100000101101000111101010101000000001111011110100011100101011101100111221122212122111222121122112212222111121121112212121211122222121122112111111111111111111111", "positions_angstrom": [[0.079, 10.281, 7.655], [6.195, 1.715, 13.777], [7.541, 5.235, 10.414], [1.083, 3.617, 9.82], [1.404, 2.57, 7.451], [6.73, 3.401, 9.064], [5.028, 10.358, 7.02], [2.867, 2.865, 5.341], [10.083, 4.404, 7.675], [9.795, 4.608, 6.064], [2.537, 8.238, 8.424], [5.425, 2.067, 12.397], [1.362, 2.436, 5.83], [8.464, 8.622, 11.74], [4.46, 0.268, 10.871], [9.0, 10.304, 5.496], [8.065, 6.698, 9.951], [5.268, 10.115, 8.599], [1.043, 3.939, 8.251], [8.203, 4.44, 5.712], [8.652, 9.121, 9.089], [6.215, 4.905, 9.476], [1.422, 1.369, 11.101], [0.773, 9.305, 9.874], [4.459, 1.349, 6.716], [0.605, 9.784, 12.341], [0.972, 0.906, 5.44], [3.959, 8.261, 10.422], [0.024, 10.211, 6.018], [1.267, 3.754, 12.327], [4.045, 9.175, 6.486], [4.785, 1.856, 10.964], [6.815, 3.069, 7.495], [0.403, 8.743, 5.496], [2.076, 5.134, 7.856], [9.358, 0.05, 8.708], [3.682, 5.298, 8.078], [0.218, 3.483, 5.303], [10.279, 6.094, 5.614], [7.656, 1.917, 5.377], [3.301, 6.788, 10.654], [1.537, 9.201, 14.477], [7.615, 5.002, 11.981], [3.483, 2.826, 10.829], [0.621, 7.326, 6.237], [3.793, 5.616, 9.648], [6.82, 0.18, 13.768], [4.972, 9.46, 10.061], [6.392, 8.803, 10.402], [2.228, 7.192, 6.026], [0.195, 10.196, 13.937], [4.264, 2.882, 6.187], [7.805, 0.562, 6.241], [8.265, 0.832, 7.786], [0.546, 10.506, 10.946], [5.874, 2.256, 9.808], [8.199, 3.735, 9.82], [6.435, 10.212, 6.237], [4.238, 3.925, 7.445], [4.731, 6.588, 13.444], [4.31, 6.599, 7.325], [1.656, 6.913, 10.349], [3.308, 7.849, 7.035], [1.888, 2.931, 11.079], [1.149, 7.914, 9.132], [9.727, 0.744, 10.142], [7.058, 3.302, 5.924], [7.912, 8.3, 10.268], [3.804, 6.273, 12.097], [5.545, 3.432, 5.308], [0.199, 7.421, 7.821], [5.367, 2.088, 15.071], [1.493, 7.74, 19.103], [0.677, 6.552, 14.203], [4.076, 4.019, 21.987], [0.194, 4.022, 23.461], [5.034, 9.399, 19.363], [3.243, 7.041, 18.016], [5.491, 5.774, 21.504], [2.961, 5.769, 21.699], [2.635, 0.518, 23.51], [9.412, 9.111, 14.222], [6.739, 2.268, 23.087], [10.207, 6.938, 18.15], [8.213, 5.77, 21.699], [6.74, 9.268, 23.087], [9.589, 4.348, 13.816], [1.781, 4.099, 15.075], [4.001, 9.04, 17.734], [7.885, 7.518, 23.511], [5.444, 4.022, 23.459], [5.488, 2.272, 21.502], [1.395, 3.792, 16.975], [1.49, 9.267, 23.089], [1.464, 3.158, 19.119], [9.574, 8.406, 19.468], [1.49, 5.768, 23.09], [4.077, 7.519, 21.988], [9.838, 7.81, 16.531], [6.52, 0.327, 19.434], [1.49, 2.268, 23.087], [0.194, 0.522, 23.46], [9.335, 0.458, 19.94], [9.327, 4.019, 21.987], [9.326, 7.521, 21.987], [0.193, 7.524, 23.463], [0.239, 2.273, 21.504], [8.286, 6.225, 18.554], [3.929, 0.553, 19.898], [7.612, 4.909, 14.158], [6.235, 6.283, 19.304], [2.962, 9.268, 21.699], [2.062, 7.674, 16.558], [8.512, 4.259, 17.952], [7.885, 0.518, 23.51], [10.362, 5.13, 17.367], [7.486, 8.779, 13.422], [4.258, 3.734, 19.923], [2.635, 7.516, 23.512], [2.962, 2.271, 21.698], [6.737, 8.276, 19.057], [8.212, 9.27, 21.699], [10.244, 2.146, 19.276], [2.636, 4.018, 23.513], [9.742, 1.032, 13.318], [9.326, 0.52, 21.986], [10.147, 2.646, 17.264], [3.231, 2.284, 19.091], [4.344, 7.466, 19.857], [4.075, 0.52, 21.986], [5.443, 0.523, 23.46], [0.241, 5.774, 21.505], [8.212, 2.27, 21.697], [5.443, 7.522, 23.463], [8.11, 9.759, 18.817], [0.24, 9.272, 21.503], [9.407, 3.868, 19.838], [5.061, 2.301, 17.98], [6.74, 5.768, 23.089], [5.49, 9.272, 21.504], [2.814, 5.105, 17.541], [8.16, 6.896, 14.322], [7.886, 4.018, 23.512], [6.287, 2.409, 19.467], [4.796, 3.974, 16.339], [7.497, 2.743, 13.718], [5.573, 5.3, 14.037], [9.746, 7.472, 14.856], [5.799, 7.782, 13.144], [0.358, 0.572, 15.379], [0.802, 4.742, 13.829], [5.17, 6.194, 17.69], [0.686, 9.23, 19.738], [6.748, 4.345, 19.091], [8.001, 2.254, 18.35], [8.711, 1.445, 15.768], [1.177, 10.687, 18.86], [2.14, 10.29, 16.662], [3.636, 6.991, 14.527], [9.266, 2.752, 12.076], [2.05, 7.56, 14.826], [2.705, 2.189, 17.063], [8.233, 10.162, 16.975], [7.529, 4.281, 16.085]]}, "run_times": ["melt and quench of 2 cells with the learned potential PET-MAD, 64 runs (164 atoms): 2,289 to 4,539 s each on 4 vCPUs (AMD EPYC, Intel Xeon).", "r²SCAN relaxation, 128 runs (164 atoms): 127 to 995 s each on 16 vCPUs (AMD EPYC, Intel Xeon).", "HSE06 single point, 4 runs (164 atoms): 463 to 758 s each on 16 vCPUs (AMD EPYC)."]}